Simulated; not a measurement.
{"formula": "Sn3GeTe4", "space_group": "R3m", "property": "surface energy and band edges", "of": {"face": "(1 0 -1 1)", "terminations": ["Ge, with Sn at 0.14 Å beneath it as cut", "Te, with Te at 0.08 Å and 2 Sn at 0.18 Å beneath it as cut"]}, "method": {"name": "r²SCAN+rVV10 on a slab", "program": "dft"}, "notes": ["The cut breaks 7.6 Sn–Te (3.05 to 3.24 Å) and 2.5 Ge–Te (2.84 Å) bonds per nm², for the two new faces together.", "The slab's two sides differ, so its energy and stress are their means, and any pair of numbers is in the order of the terminations.", "The slab is bare and stoichiometric. A learned potential (PET-OMat) chose its cut.", "The values leave out spin–orbit coupling.", "The remaining notes are on the crystal's structure and ground state.", "The ground state's two gaps alone don't show whether spin–orbit coupling has inverted the bands.", "With spin–orbit coupling a gap in r²SCAN+rVV10 is usually too narrow, unless the bands are inverted, so it needn't be nearer the real one than the gap without."], "caution": "Some of these results are doubtful; see the notes after them.", "structure": {"cell": {"a": 8.819, "c": 11.111}, "sites": [["Sn", "9b", 0.1669, 0.8331, 0], ["Ge", "3a", 0, 0, 0.6442], ["Te", "3a", 0, 0, 0.1822], ["Te", "9b", 0.1613, 0.8387, 0.518]], "relaxed_in": "r²SCAN+rVV10", "starting_structure": "an ordered model of a disordered alloy, made by putting other elements into a structure from the Materials Project or the Crystallography Open Database and relaxing it with the learned potential PET-OMat", "slab": {"atoms": 24, "thickness_A": 18.9, "surface_cell": {"a": 6.3, "b": 6.3, "gamma": 91.1}}}, "values": {"mean_surface_energy_J_per_m2": null, "ionisation_energy_eV": null, "electron_affinity_eV": null}, "ground_state": {"method": "r²SCAN+rVV10", "program": "dft", "energy_above_hull_meV_per_atom": 19, "magnetic_order": "none"}, "notes_on_the_results": {"notes": ["As cut, the slab seems to have an electric field inside, from a polar cut or from charge that passes between its sides, and it wasn't relaxed. Another termination of this face needn't have one. Such a field tilts a slab's levels, and makes its energy depend on its thickness. So its figures are unreliable, and none is given as a value.", "The remaining notes are on the crystal's structure and ground state.", "In r²SCAN+rVV10, a gap as narrow as this crystal's is often half the real one, or less."], "on_the_method": {"known_error": "None applies, since it gives no value."}}, "run_times": {"this_property": ["The learned potential PET-OMat, first guess at the structure, which DFT may not use (8 atoms): 11 s on 4 vCPUs (Intel Xeon).", "The learned potential PET-OMat, screening and relaxations of candidate slabs, 5 runs (at most 128 atoms): from 35 s (1 face) to 2.5 min (12 faces) on 16 vCPUs, summing to 5.9 min.", "r²SCAN+rVV10 single point, 20 runs: from 24 s (8 atoms, 891 k-points) to 3.1 min (48 atoms, 36 k-points, cell with vacuum) on 16 vCPUs (AMD EPYC), summing to 23 min.", "r²SCAN+rVV10 single point, 7 runs: from 19 s (8 atoms, 130 k-points) to 41 s (24 atoms, 6 k-points, cell with vacuum) on 4 vCPUs, summing to 3.6 min.", "r²SCAN+rVV10 relaxation in a fixed cell, 4 runs (12 k-points, cell with vacuum): from 47 s (24 atoms, 5 steps) to 97 s (40 atoms, 8 steps) on 16 vCPUs (AMD EPYC), summing to 4.5 min.", "r²SCAN+rVV10 single point with band energies, 2 runs (40 atoms, 20 k-points, bands at 20 k-points, cell with vacuum): 1.9 to 2.0 min each on 16 vCPUs (AMD EPYC).", "r²SCAN+rVV10 single point with band energies, 2 runs (8 atoms, bands at 1 k-point): 7 s (54 k-points) and 7 s (108 k-points) on 4 vCPUs (AMD EPYC).", "HSE06 single point with band energies, 3 runs (8 atoms, 54 k-points): from 27 s (bands at 3 k-points) to 33 s (bands at 2 k-points) on 16 vCPUs (AMD EPYC), summing to 87 s.", "HSE06 single point, 2 runs (24 atoms, 6 k-points, cell with vacuum): 8.9 to 9.1 min each on 16 vCPUs (AMD EPYC).", "Together these used 15 vCPU-hours.", "These runs were for 10 cuts of its faces together."]}}